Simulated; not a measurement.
{"formula": "Ni5Cu2Zn2", "space_group": "P-1", "property": "plasma frequency and Fermi velocity", "method": {"name": "r²SCAN", "program": "The DFT code and BoltzTraP2 26.3.1", "known_error": "In our tests on 28 metals, its plasma frequencies missed the measured ones by 13% in the median and were mostly too high, most of all in the magnets Fe and FeSn, at 1.7 and 2.6 times the measured."}, "notes": ["BoltzTraP2 interpolated the bands from 7906 irreducible k-points. The sums over the Fermi surface are at 300 K, without spin–orbit coupling. The plasma frequency is Drude's, unscreened. All electrons are taken to have one mean free path λ, which isn't calculated. Correlations that make electrons heavier are left out.", "These are the figures of the magnetic order that is given, and can change much with that order."], "caution": "The crystal's structure or ground state is in some doubt; see the notes after the results.", "values": {"plasma_frequency_eV": 4.75, "rms_fermi_velocity_1e5_m_per_s": 3.23, "resistivity_times_mean_free_path_1e-16_ohm_m2": 9.25, "lowest_plasma_frequency_eV": 3.83, "highest_plasma_frequency_eV": 5.31, "resistivity_times_mean_free_path_along_best_axis_1e-16_ohm_m2": 7.46, "resistivity_times_mean_free_path_along_worst_axis_1e-16_ohm_m2": 14.9, "spin_polarisation_of_current_percent": 53}, "structure": {"cell": {"a": 4.346, "b": 4.352, "c": 6.606, "alpha": 109.26, "beta": 89.8, "gamma": 119.78}, "sites": [["Ni", "1a", 0, 0, 0], ["Ni", "2i", 0.1114, 0.5549, 0.3349], ["Ni", "2i", 0.214, 0.1029, 0.6643], ["Cu", "2i", 0.4453, 0.2243, 0.3367], ["Zn", "2i", 0.3319, 0.6638, 0.0005]], "relaxed_in": "r²SCAN", "starting_structure": "a calculated one from the Alexandria database"}, "ground_state": {"method": "r²SCAN", "program": "dft", "energy_above_hull_meV_per_atom": 65, "magnetic_order": "ferromagnetic", "kind_of_order_is_decided_in_this_method": false}, "notes_on_the_results": {"notes": ["The plasma frequency is 5.31 eV at 12° from a, 4.98 at 26° from [110] and 3.83 at 14° from the normal to the ab plane, with a root mean square of 4.75.", "The resistivity times λ is 7.46 × 10⁻¹⁶ Ω m² at 10° from a, 8.13 at 24° from b and 14.9 at 9° from the normal to the ab plane, with a harmonic mean of 9.25.", "The mean plasma frequency is 4.15 eV for the majority spin and 2.30 eV for the minority spin, which add in squares. In these sums the two spins have 0.21 and 0.71 states per eV and atom, with root-mean-square velocities of 5.89 and 1.78 × 10⁵ m/s. With one relaxation time, the current's spin polarisation is 53%, in favour of the majority spin.", "The remaining notes are on the crystal's structure and ground state.", "Another structure of this formula, one from Alexandria in space group C2/m, lies 19 meV per atom below the crystal.", "The magnetic order is undecided, since the lowest states are too close to rank with confidence. DFT often gives a metal weak moments that the real one lacks, so this one's may not be real."]}, "run_times": {"this_property": ["r²SCAN single point with band energies, 29 runs (9 atoms, 1,008 k-points, spin-polarised): from 43 s (bands at 484 k-points) to 1.9 min (bands at 320 k-points) on 16 vCPUs, summing to 40 min.", "BoltzTraP2, band interpolation and Boltzmann transport, 3 runs (9 atoms, 15 bands): from 27 s (398 irreducible k-points) to 92 s (2,906 irreducible k-points) on 4 vCPUs (AMD EPYC), summing to 2.6 min.", "BoltzTraP2, band interpolation and Boltzmann transport (9 atoms, 16 bands, 7,906 irreducible k-points): 2.6 min on 32 vCPUs (AMD EPYC).", "Together these used 12 vCPU-hours."]}}